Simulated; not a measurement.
{"formula": "CoAgZn6", "space_group": "P4/mmm", "property": "plasma frequency and Fermi velocity", "method": {"name": "r²SCAN", "program": "The DFT code and BoltzTraP2 26.3.1", "known_error": "In our tests on 28 metals, its plasma frequencies missed the measured ones by 13% in the median and were mostly too high, most of all in the magnets Fe and FeSn, at 1.7 and 2.6 times the measured."}, "notes": ["BoltzTraP2 interpolated the bands from 2907 irreducible k-points. The sums over the Fermi surface are at 300 K, without spin–orbit coupling. The plasma frequency is Drude's, unscreened. All electrons are taken to have one mean free path λ, which isn't calculated. Correlations that make electrons heavier are left out.", "These are the figures of the magnetic order that is given, and can change much with that order.", "The remaining notes are on the crystal's structure and ground state.", "r²SCAN puts the magnetic metals Cr, Fe and Co too low in energy beside many of their compounds, so one that has been made can seem unstable, most of all where that element is among its competing phases.", "r²SCAN can give a metal moments that are too large, or that the real one lacks, and can choose the wrong order."], "values": {"plasma_frequency_eV": 6.52, "rms_fermi_velocity_1e5_m_per_s": 10.4, "resistivity_times_mean_free_path_1e-16_ohm_m2": 13.5, "lowest_plasma_frequency_eV": 5.92, "highest_plasma_frequency_eV": 6.81, "resistivity_times_mean_free_path_along_best_axis_1e-16_ohm_m2": 12.2, "resistivity_times_mean_free_path_along_worst_axis_1e-16_ohm_m2": 17.3, "spin_polarisation_of_current_percent": 70}, "structure": {"cell": {"a": 3.747, "c": 7.844}, "sites": [["Co", "1a", 0, 0, 0], ["Ag", "1b", 0, 0, 0.5], ["Zn", "1c", 0.5, 0.5, 0], ["Zn", "1d", 0.5, 0.5, 0.5], ["Zn", "4i", 0, 0.5, 0.2368]], "relaxed_in": "r²SCAN", "starting_structure": "a calculated one from the Alexandria database"}, "ground_state": {"method": "r²SCAN", "program": "dft", "energy_above_hull_meV_per_atom": 60, "magnetic_order": "ferromagnetic"}, "notes_on_the_results": {"notes": ["The plasma frequency is 6.81 eV in the ab plane and 5.92 along c, with a root mean square of 6.52.", "The resistivity times λ is 12.2 × 10⁻¹⁶ Ω m² in the ab plane and 17.3 along c, with a harmonic mean of 13.5.", "The mean plasma frequency is 6.01 eV for the majority spin and 2.54 eV for the minority spin, which add in squares. In these sums the two spins have 0.11 and 0.10 states per eV and atom, with root-mean-square velocities of 13.2 and 5.91 × 10⁵ m/s. With one relaxation time, the current's spin polarisation is 70%, in favour of the majority spin."]}, "run_times": {"this_property": ["r²SCAN single point with band energies, 12 runs (8 atoms, 784 k-points, spin-polarised): from 11 s (bands at 450 k-points) to 40 s (bands at 969 k-points) on 16 vCPUs, summing to 3.6 min.", "BoltzTraP2, band interpolation and Boltzmann transport, 5 runs (8 atoms): from 21 s (10 bands, 450 irreducible k-points) to 71 s (10 bands, 2,907 irreducible k-points) on 4 vCPUs (Intel Xeon), summing to 2.9 min.", "Together these used 70 vCPU-minutes."]}}